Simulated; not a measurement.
{"formula": "Bi2SbAs", "space_group": "R-3m", "property": "Mössbauer parameters", "of": {"nucleus": "121Sb"}, "method": {"name": "r²SCAN+rVV10", "program": "dft", "known_error": "In our tests its isomer shifts missed 16 measured ones by 0.5 mm/s on average, and its quadrupole couplings missed 83 measured ones of various elements, three of them Sb's, by 10% in the median."}, "notes": ["The parameters are for atoms at rest. Velocities are for the γ ray of 37.13 keV. The coupling is eQVzz, for the ground level's tabulated quadrupole moment Q of −543 mb (Stone, IAEA, INDC(NDS)-0833, 2021).", "The isomer shift is against InSb, from the density at the nucleus by a straight line that is fitted to the measured shifts of 16 sites. In our tests that line put InSb itself at +0.47 mm/s, and not at zero. How well it ranks similar crystals hasn't been tested.", "Spin–orbit coupling is left out, which can move the gradients at and beside Bi and Sb. In our tests it moved some heavy elements' by next to nothing, and Bi's in Bi₂Se₃ by over half."], "caution": "The crystal's structure or ground state is in some doubt; see the notes after the results.", "values": {"sites": {"Sb": {"isomer_shift_mm_per_s": -1.38, "quadrupole_coupling_mm_per_s": -0.88, "Vzz_1e21_V_per_m2": 2.02, "asymmetry": 0, "Vzz_axis": "along c"}}}, "structure": {"cell": {"a": 4.344, "c": 21.266}, "sites": [["Bi", "6c", 0, 0, 0.2447], ["Sb", "3a", 0, 0, 0], ["As", "3b", 0, 0, 0.5]], "relaxed_in": "r²SCAN+rVV10", "starting_structure": "a calculated one from the Alexandria database"}, "ground_state": {"method": "r²SCAN+rVV10", "program": "dft", "energy_above_hull_meV_per_atom": 67, "magnetic_order": "none"}, "notes_on_the_results": {"notes": ["By Löwdin's projections, Sb's valence shell holds 1.74 s and 3.44 p electrons, of which the p orbital along the axis of Vzz holds 1.13 electrons, and the two across it 1.15 each on average. These counts move charge from anions to cations, so they compare only between sites with like neighbours, and to about 0.03 electron. In our tests an imbalance of under 0.2 electron followed the gradient poorly. In a few test crystals an s electron was worth about −19 mm/s of shift, and a p electron +1.", "The remaining notes are on the crystal's structure and ground state.", "The ground state's bands, in r²SCAN+rVV10, touch or overlap only slightly, and that functional can close a real gap."]}, "run_times": {"this_property": ["r²SCAN+rVV10 single point with electric field gradients, 2 runs (4 atoms): 6 s (4,000 k-points) and 19 s (8,788 k-points) on 16 vCPUs.", "r²SCAN+rVV10 single point (4 atoms, 2,048 k-points): 42 s on 4 vCPUs (Intel Xeon).", "Together these used 9.5 vCPU-minutes."]}}